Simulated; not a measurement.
{"formula": "Ba8RhPt2Ag", "space_group": "P2/m", "property": "plasma frequency and Fermi velocity", "method": {"name": "r²SCAN", "program": "The DFT code and BoltzTraP2 26.3.1", "known_error": "In our tests on 28 metals, its plasma frequencies missed the measured ones by 13% in the median and were mostly too high, most of all in the magnets Fe and FeSn, at 1.7 and 2.6 times the measured."}, "notes": ["BoltzTraP2 interpolated the bands from 6090 irreducible k-points. The sums over the Fermi surface are at 300 K, without spin–orbit coupling. The plasma frequency is Drude's, unscreened. All electrons are taken to have one mean free path λ, which isn't calculated. Correlations that make electrons heavier are left out."], "values": {"plasma_frequency_eV": 1.58, "rms_fermi_velocity_1e5_m_per_s": 3.53, "resistivity_times_mean_free_path_1e-16_ohm_m2": 73.4, "lowest_plasma_frequency_eV": 1.37, "highest_plasma_frequency_eV": 1.77, "resistivity_times_mean_free_path_along_best_axis_1e-16_ohm_m2": 59.1, "resistivity_times_mean_free_path_along_worst_axis_1e-16_ohm_m2": 94.7}, "structure": {"cell": {"a": 7.547, "b": 9.357, "c": 7.605, "beta": 90.74}, "sites": [["Ba", "2m", 0.28, 0, 0.6944], ["Ba", "2n", 0.3004, 0.5, 0.6741], ["Ba", "4o", 0.2165, 0.2321, 0.1909], ["Rh", "1a", 0, 0, 0], ["Pt", "2l", 0.5, 0.245, 0.5], ["Ag", "1b", 0, 0.5, 0]], "relaxed_in": "r²SCAN", "starting_structure": "a calculated one from the Alexandria database"}, "ground_state": {"method": "r²SCAN", "program": "dft", "energy_above_hull_meV_per_atom": 18, "magnetic_order": "none"}, "notes_on_the_results": {"notes": ["The plasma frequency is 1.77 eV at 4° from [101], 1.59 at 3° from [10−1] and 1.37 along b, with a root mean square of 1.58. On their own k-mesh, these sums have 0.34 states per eV and atom at the Fermi level.", "The resistivity times λ is 59.1 × 10⁻¹⁶ Ω m² at 6° from [101], 74.8 at 6° from [10−1] and 94.7 along b, with a harmonic mean of 73.4."]}, "run_times": {"this_property": ["r²SCAN single point with band energies, 16 runs (12 atoms, 90 k-points): from 15 s (bands at 50 k-points) to 2.0 min (bands at 1,087 k-points) on 16 vCPUs (AMD EPYC), summing to 18 min.", "BoltzTraP2, band interpolation and Boltzmann transport, 5 runs (12 atoms, 8 bands): from 2 s (50 irreducible k-points) to 22 s (2,175 irreducible k-points) on 4 vCPUs (AMD EPYC), summing to 32 s.", "BoltzTraP2, band interpolation and Boltzmann transport (12 atoms, 8 bands, 6,090 irreducible k-points): 92 s on 32 vCPUs (AMD EPYC).", "Together these used 5.6 vCPU-hours."]}}